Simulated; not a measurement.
{"formula": "BaPdPbSn2", "space_group": "I4mm", "property": "relaxed structure and formation energy", "method": {"name": "r²SCAN", "program": "dft", "known_error": "On alloys and other crystals with few anions or none in our tests, it missed measured formation enthalpies by 0.05 eV per atom and volumes by 1.5% on average. Its competing phases and elements may have used any of our builds. Put on one zero, their energies agreed within 0.13 meV per atom in nine of ten, but about one magnetic run in fifty ended in another state."}, "notes": ["A learned potential took the relaxation's first steps, and DFT finished it. No distortion of lower symmetry was looked for, except any that an order of spins or orbitals brings, so the crystal may be unstable against one.", "The values with spin–orbit coupling rest on a further run, with no atom moved. All the others leave it out.", "The hull is built from a list of measured and predicted phases of these elements, in the same method. Most of those were relaxed by a learned potential and then loosely by DFT, which in a few left the potential's cell as it was.", "In our tests the cohesive energies of 22 transition metals missed by 0.4 eV per atom on average, and a compound carries its elements' errors in proportion.", "Without spin–orbit coupling, which lowers free atoms of Tl, Pb, Bi and Po, the cohesive energy is too high.", "The states at the Fermi level are averaged over about 0.1 eV.", "The formation energy is relative to bcc Ba, fcc Pd (ferromagnetic in r²SCAN, unlike the real metal; the moments lower that metal by about 10 meV per Pd atom), fcc Pb and grey Sn.", "Our list of phases has no other structure of this formula, so none was compared.", "r²SCAN puts grey tin, the reference for Sn, about 0.1 eV per atom too far below white tin, the metal (against the real difference in Mehl et al., arXiv:2010.07168). So a metal's formation energy can be about 0.1 eV too high for each Sn atom, as our fit to measured intermetallics also finds, with a wide scatter. That changes its energy above the hull only where elemental Sn is a competing phase."], "structure": {"cell": {"a": 4.983, "c": 11.37}, "sites": [["Ba", "2a", 0, 0, 0], ["Pd", "2a", 0, 0, 0.3427], ["Pb", "2a", 0, 0, 0.5849], ["Sn", "4b", 0, 0.5, 0.2523]], "relaxed_in": "r²SCAN", "before_relaxation": {"source": "a calculated one from the Open Quantum Materials Database", "space_group": "I4mm", "cell": {"a": 4.999, "c": 11.456}, "sites": [["Ba", "2a", 0, 0, 0], ["Pd", "2a", 0, 0, 0.3457], ["Pb", "2a", 0, 0, 0.5863], ["Sn", "4b", 0, 0.5, 0.2537]]}}, "values": {"formation_energy_eV_per_atom": -0.626, "energy_above_hull_meV_per_atom": 12, "cohesive_energy_eV_per_atom": 3.72, "band_gap_eV": 0.0, "states_at_fermi_level_per_eV_per_atom": 0.37, "unenhanced_sommerfeld_coefficient_mJ_per_K2_per_mol_of_atoms": 0.88, "density_g_per_cm3": 8.1, "volume_Å3_per_atom": 28.23, "magnetic_order": "none", "formation_energy_with_spin_orbit_eV_per_atom": -0.628, "band_gap_with_spin_orbit_eV": 0.0, "states_at_fermi_level_with_spin_orbit_per_eV_per_atom": 0.34, "dimensions_of_bonding": 3, "is_polar": true, "nearest_neighbours_Å": {"Pd–Sn": 2.7, "Pd–Pb": 2.75, "Ba–Pb": 3.65}, "neighbours": {"Ba": "4 Pb at 3.65 Å, 8 Sn (4 at 3.76 and 4 at 3.80 Å) and 5 Pd (1 at 3.90 and 4 at 3.95 Å)", "Pd": "4 Sn at 2.70 Å, 1 Pb at 2.75 Å and 5 Ba (1 at 3.90 and 4 at 3.95 Å)", "Pb": "1 Pd at 2.75 Å, 4 Sn at 3.14 Å and 4 Ba at 3.65 Å", "Sn": "2 Pd at 2.70 Å (135° apart), 2 Pb at 3.14 Å, 4 Sn at 3.52 Å and 4 Ba (2 at 3.76 and 2 at 3.80 Å)"}, "lowest_mixture_of_other_formulas": [{"formula": "BaPdSn3", "space_group": "I4mm", "share_of_atoms": 0.5, "formation_energy_eV_per_atom": -0.674, "structure_is_from": "the Materials Project"}, {"formula": "BaPdPb2Sn", "space_group": "I4mm", "share_of_atoms": 0.5, "formation_energy_eV_per_atom": -0.601, "structure_is_from": "OQMD"}], "energy_above_that_mixture_meV_per_atom": 12}, "notes_on_the_results": {"notes": ["No moments survive from a start with parallel spins."]}, "run_times": {"relaxation_and_ground_state": ["The learned potential PET-MAD, first guess at the structure, which DFT may not use (5 atoms): 18 s on 4 vCPUs (AMD EPYC).", "r²SCAN single point, 4 runs (5 atoms): from 8 s (243 k-points, light settings) to 22 s (243 k-points, spin-polarised, light settings) on 4 vCPUs (Intel Xeon), summing to 61 s.", "r²SCAN relaxation (5 atoms, 256 k-points, 5 steps): 22 s on 4 vCPUs (Intel Xeon).", "r²SCAN single point with band energies (5 atoms, 400 k-points, bands at 153 k-points): 52 s on 4 vCPUs (Intel Xeon).", "r²SCAN single point with density of states (5 atoms, 147 k-points, 1,176-point k-mesh for the density of states): 25 s on 4 vCPUs (Intel Xeon).", "r²SCAN+SOC single point with density of states (5 atoms, 147 k-points, 1,176-point k-mesh for the density of states): 19 s on 16 vCPUs (Intel Xeon).", "Together these used 17 vCPU-minutes."]}}